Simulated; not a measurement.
{"formula": "DyAgSn", "space_group": "P6_3mc", "property": "plasma frequency and Fermi velocity", "method": {"name": "r²SCAN", "program": "Our DFT code and BoltzTraP2 26.3.1", "known_error": "In our tests on 28 metals, its plasma frequencies missed the measured ones by 13% in the median and were mostly too high, most of all in the magnets Fe and FeSn, at 1.7 and 2.6 times the measured."}, "notes": ["BoltzTraP2 interpolated the bands from 308 irreducible k-points. The sums over the Fermi surface are at 300 K, without spin–orbit coupling. The plasma frequency is Drude's, unscreened. All electrons are taken to have one mean free path λ, which isn't calculated. Correlations that make electrons heavier are left out.", "The remaining notes are on the crystal's structure and ground state.", "Dy is calculated as trivalent, with its 4f electrons held in the core, so their moment and levels are left out. Its PAW file is pslibrary's, regenerated with an added f projector that was set by agreement with VASP.", "The ground state's values with spin–orbit coupling are our DFT code's without it, plus the changes that VASP finds in r²SCAN, since our DFT code can't add it with our PAW files that hold 4f electrons in the core."], "caution": "The crystal's structure or ground state is in some doubt; see the notes after the results.", "values": {"plasma_frequency_eV": 1.91, "rms_fermi_velocity_1e5_m_per_s": 5.23, "resistivity_times_mean_free_path_1e-16_ohm_m2": 78.3, "lowest_plasma_frequency_eV": 1.31, "highest_plasma_frequency_eV": 2.14, "resistivity_times_mean_free_path_along_best_axis_1e-16_ohm_m2": 64.3, "resistivity_times_mean_free_path_along_worst_axis_1e-16_ohm_m2": 138}, "structure": {"cell": {"a": 4.695, "c": 7.413}, "sites": [["Dy", "2a", 0, 0, 0], ["Ag", "2b", "1/3", "2/3", 0.1829], ["Sn", "2b", "1/3", "2/3", 0.7798]], "relaxed_in": "r²SCAN", "starting_structure": "a calculated one from the Materials Project"}, "ground_state": {"method": "r²SCAN", "program": "our DFT code", "energy_above_hull_meV_per_atom": 0, "magnetic_order_without_4f_moments": "none"}, "notes_on_the_results": {"notes": ["The plasma frequency is 2.14 eV in the ab plane and 1.31 along c, with a root mean square of 1.91. On their own k-mesh, these sums have 0.12 states per eV and atom at the Fermi level.", "The resistivity times λ is 64.3 × 10⁻¹⁶ Ω m² in the ab plane and 138 along c, with a harmonic mean of 78.3.", "The remaining notes are on the crystal's structure and ground state.", "Learned potentials relaxed some other structures of this formula and put them higher, and DFT didn't calculate them, so one may still be lower."]}, "run_times": {"this_property": ["Our DFT code, r²SCAN single point with band energies, 2 runs (6 atoms, 486 k-points): 23 s (bands at 56 k-points) and 26 s (bands at 120 k-points) on 4 vCPUs (AMD EPYC).", "Our DFT code, r²SCAN single point with band energies, 3 runs (6 atoms, 486 k-points): from 13 s to 17 s (both of those: bands at 320 k-points) on 16 vCPUs (AMD EPYC), summing to 44 s.", "BoltzTraP2, band interpolation and Boltzmann transport, 3 runs (6 atoms, 4 bands): from 4 s (120 irreducible k-points) to 5 s (308 irreducible k-points) on 4 vCPUs (AMD EPYC), summing to 14 s.", "Together these used 16 vCPU-minutes."]}}